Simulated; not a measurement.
{"series": "on α-cristobalite SiO₂(101) with 4.9 single silanols per nm²: WF₆ loses one F after another, the first as it arrives from the gas", "what_changes": "the number of ligands already lost", "about": "These values are gathered from the members' own records, and the series may have further members that aren't given here. A pair of members is compared in the methods that have both. The methods disagree on it if two put it in opposite orders, each by more than any stated margin, and it's otherwise too close to tell if one is within that margin. Signs are counted likewise. A percentage is null where the mean size is within the margin. Agreement between methods doesn't show that they're right.", "quantities": [{"quantity": "the barrier from the lowest earlier minimum on the surface to the saddle, in eV", "methods_and_checks": ["Plane-wave PAW DFT on slabs in the DFT code, with no zero-point terms. A learned potential proposed the structures, r²SCAN+rVV10 converged them, and any other method is a single point on those. This sort of step missed our check against measurements. Against 4 measured apparent activation energies, of silanes with silica's OH and of water with Al–CH₃, with zero-point terms added, r²SCAN+rVV10 was off by 0.27 eV on average (31% of their mean size), and too low in 2. On the same structures the error was 0.26 eV (30%) in HSE06-D3(BJ), 0.28 eV (33%) in rev-vdW-DF2, 0.48 eV (56%) in RPBE. Of 5 differences over 0.3 eV between those cases, r²SCAN+rVV10 had the right sign in 3, and was off by 0.45 eV (55%) on average. One reference was measured in supercritical CO₂, and one is our slope through two measured rates. No barrier of a metal precursor, or on a nitride, was checked. As a rough test of energies, one molecule's ligand exchanges in r²SCAN+rVV10 released this share of a whole cycle's measured heat, which includes the film's condensation: 72% for Al₂O₃. RPBE has no dispersion term, so can put a state that dispersion binds, as it does a large adsorbed molecule, far too high. The methods' agreement is therefore also counted without it."], "members": [{"member": "0", "r²SCAN+rVV10": 0.71, "HSE06-D3(BJ)": 0.83, "rev-vdW-DF2": 0.83, "RPBE": 1.29, "ωB97M-V": 0.81}, {"member": "1", "r²SCAN+rVV10": 1.22, "HSE06-D3(BJ)": 1.4, "rev-vdW-DF2": 1.33, "RPBE": 1.87, "ωB97M-V": 1.28}], "agreement": {"margin": 0.03, "all methods but RPBE": {"on_each_member's_sign": {"agree": 2, "disagree": 0}, "on_each_pair's_order": {"agree": 1, "disagree": 0}}, "all methods": {"on_each_member's_sign": {"agree": 2, "disagree": 0}, "on_each_pair's_order": {"agree": 1, "disagree": 0}}, "HSE06-D3(BJ) against r²SCAN+rVV10": {"on_each_member's_sign": {"agree": 2, "disagree": 0}, "on_each_pair's_order": {"agree": 1, "disagree": 0}, "mean_difference": 0.15, "mean_absolute_difference_as_percent_of_the_mean_size": 15.5, "mean_absolute_difference_in_changes_between_members_as_percent_of_their_mean_size": 11.8}, "rev-vdW-DF2 against r²SCAN+rVV10": {"on_each_member's_sign": {"agree": 2, "disagree": 0}, "on_each_pair's_order": {"agree": 1, "disagree": 0}, "mean_difference": 0.115, "mean_absolute_difference_as_percent_of_the_mean_size": 11.9, "mean_absolute_difference_in_changes_between_members_as_percent_of_their_mean_size": 2.0}, "ωB97M-V against r²SCAN+rVV10": {"on_each_member's_sign": {"agree": 2, "disagree": 0}, "on_each_pair's_order": {"agree": 1, "disagree": 0}, "mean_difference": 0.08, "mean_absolute_difference_as_percent_of_the_mean_size": 8.3, "mean_absolute_difference_in_changes_between_members_as_percent_of_their_mean_size": 7.8}, "RPBE against r²SCAN+rVV10": {"on_each_member's_sign": {"agree": 2, "disagree": 0}, "on_each_pair's_order": {"agree": 1, "disagree": 0}, "mean_difference": 0.615, "mean_absolute_difference_as_percent_of_the_mean_size": 63.7, "mean_absolute_difference_in_changes_between_members_as_percent_of_their_mean_size": 13.7}}}, {"quantity": "the largest rise on the whole way from the reactants to the products, any desorption included, in eV", "methods_and_checks": ["Plane-wave PAW DFT on slabs in the DFT code, with no zero-point terms. A learned potential proposed the structures, r²SCAN+rVV10 converged them, and any other method is a single point on those. This sort of step missed our check against measurements. Against 4 measured apparent activation energies, of silanes with silica's OH and of water with Al–CH₃, with zero-point terms added, r²SCAN+rVV10 was off by 0.27 eV on average (31% of their mean size), and too low in 2. On the same structures the error was 0.26 eV (30%) in HSE06-D3(BJ), 0.28 eV (33%) in rev-vdW-DF2, 0.48 eV (56%) in RPBE. Of 5 differences over 0.3 eV between those cases, r²SCAN+rVV10 had the right sign in 3, and was off by 0.45 eV (55%) on average. One reference was measured in supercritical CO₂, and one is our slope through two measured rates. No barrier of a metal precursor, or on a nitride, was checked. As a rough test of energies, one molecule's ligand exchanges in r²SCAN+rVV10 released this share of a whole cycle's measured heat, which includes the film's condensation: 72% for Al₂O₃. RPBE has no dispersion term, so can put a state that dispersion binds, as it does a large adsorbed molecule, far too high. The methods' agreement is therefore also counted without it."], "members": [{"member": "0", "r²SCAN+rVV10": 0.71, "HSE06-D3(BJ)": 0.83, "rev-vdW-DF2": 0.83, "RPBE": 1.5, "ωB97M-V": 0.81}, {"member": "1", "r²SCAN+rVV10": 1.22, "HSE06-D3(BJ)": 1.4, "rev-vdW-DF2": 1.33, "RPBE": 1.87, "ωB97M-V": 1.28}], "agreement": {"margin": 0.03, "all methods but RPBE": {"on_each_member's_sign": {"agree": 2, "disagree": 0}, "on_each_pair's_order": {"agree": 1, "disagree": 0}}, "all methods": {"on_each_member's_sign": {"agree": 2, "disagree": 0}, "on_each_pair's_order": {"agree": 1, "disagree": 0}}, "HSE06-D3(BJ) against r²SCAN+rVV10": {"on_each_member's_sign": {"agree": 2, "disagree": 0}, "on_each_pair's_order": {"agree": 1, "disagree": 0}, "mean_difference": 0.15, "mean_absolute_difference_as_percent_of_the_mean_size": 15.5, "mean_absolute_difference_in_changes_between_members_as_percent_of_their_mean_size": 11.8}, "rev-vdW-DF2 against r²SCAN+rVV10": {"on_each_member's_sign": {"agree": 2, "disagree": 0}, "on_each_pair's_order": {"agree": 1, "disagree": 0}, "mean_difference": 0.115, "mean_absolute_difference_as_percent_of_the_mean_size": 11.9, "mean_absolute_difference_in_changes_between_members_as_percent_of_their_mean_size": 2.0}, "ωB97M-V against r²SCAN+rVV10": {"on_each_member's_sign": {"agree": 2, "disagree": 0}, "on_each_pair's_order": {"agree": 1, "disagree": 0}, "mean_difference": 0.08, "mean_absolute_difference_as_percent_of_the_mean_size": 8.3, "mean_absolute_difference_in_changes_between_members_as_percent_of_their_mean_size": 7.8}, "RPBE against r²SCAN+rVV10": {"on_each_member's_sign": {"agree": 2, "disagree": 0}, "on_each_pair's_order": {"agree": 1, "disagree": 0}, "mean_difference": 0.72, "mean_absolute_difference_as_percent_of_the_mean_size": 74.6, "mean_absolute_difference_in_changes_between_members_as_percent_of_their_mean_size": 27.5}}}, {"quantity": "the reaction energy, in eV", "methods_and_checks": ["Plane-wave PAW DFT on slabs in the DFT code, with no zero-point terms. A learned potential proposed the structures, r²SCAN+rVV10 converged them, and any other method is a single point on those. This sort of step missed our check against measurements. Against 4 measured apparent activation energies, of silanes with silica's OH and of water with Al–CH₃, with zero-point terms added, r²SCAN+rVV10 was off by 0.27 eV on average (31% of their mean size), and too low in 2. On the same structures the error was 0.26 eV (30%) in HSE06-D3(BJ), 0.28 eV (33%) in rev-vdW-DF2, 0.48 eV (56%) in RPBE. Of 5 differences over 0.3 eV between those cases, r²SCAN+rVV10 had the right sign in 3, and was off by 0.45 eV (55%) on average. One reference was measured in supercritical CO₂, and one is our slope through two measured rates. No barrier of a metal precursor, or on a nitride, was checked. As a rough test of energies, one molecule's ligand exchanges in r²SCAN+rVV10 released this share of a whole cycle's measured heat, which includes the film's condensation: 72% for Al₂O₃. RPBE has no dispersion term, so can put a state that dispersion binds, as it does a large adsorbed molecule, far too high. The methods' agreement is therefore also counted without it."], "members": [{"member": "0", "r²SCAN+rVV10": -0.17, "HSE06-D3(BJ)": -0.37, "rev-vdW-DF2": -0.13, "RPBE": 0.11, "ωB97M-V": -0.21}, {"member": "1", "r²SCAN+rVV10": 0.58, "HSE06-D3(BJ)": 0.49, "rev-vdW-DF2": 0.53, "RPBE": 0.6, "ωB97M-V": 0.53}], "agreement": {"margin": 0.03, "all methods but RPBE": {"on_each_member's_sign": {"agree": 2, "disagree": 0}, "on_each_pair's_order": {"agree": 1, "disagree": 0}}, "all methods": {"on_each_member's_sign": {"agree": 1, "disagree": 1}, "on_each_pair's_order": {"agree": 1, "disagree": 0}}, "HSE06-D3(BJ) against r²SCAN+rVV10": {"on_each_member's_sign": {"agree": 2, "disagree": 0}, "on_each_pair's_order": {"agree": 1, "disagree": 0}, "mean_difference": -0.145, "mean_absolute_difference_as_percent_of_the_mean_size": 38.7, "mean_absolute_difference_in_changes_between_members_as_percent_of_their_mean_size": 14.7}, "rev-vdW-DF2 against r²SCAN+rVV10": {"on_each_member's_sign": {"agree": 2, "disagree": 0}, "on_each_pair's_order": {"agree": 1, "disagree": 0}, "mean_difference": -0.005, "mean_absolute_difference_as_percent_of_the_mean_size": 12.0, "mean_absolute_difference_in_changes_between_members_as_percent_of_their_mean_size": 12.0}, "ωB97M-V against r²SCAN+rVV10": {"on_each_member's_sign": {"agree": 2, "disagree": 0}, "on_each_pair's_order": {"agree": 1, "disagree": 0}, "mean_difference": -0.045, "mean_absolute_difference_as_percent_of_the_mean_size": 12.0, "mean_absolute_difference_in_changes_between_members_as_percent_of_their_mean_size": 1.3}, "RPBE against r²SCAN+rVV10": {"on_each_member's_sign": {"agree": 1, "disagree": 1}, "on_each_pair's_order": {"agree": 1, "disagree": 0}, "mean_difference": 0.15, "mean_absolute_difference_as_percent_of_the_mean_size": 40.0, "mean_absolute_difference_in_changes_between_members_as_percent_of_their_mean_size": 34.7}}}]}